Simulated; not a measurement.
{"formula": "Sr3Ga3TaSi2O14", "space_group": "P321", "property": "quasiparticle band gap", "method": {"name": "G₀W₀ from r²SCAN, without phonons or spin–orbit coupling, but for the values that name the coupling", "program": "dft", "known_error": "In our tests on 47 oxides of early transition metals, G₀W₀ from r²SCAN was nearly always too wide: by 0.3 eV on average against ten band gaps, and by 1.2 against 37 edges of absorption. With Ti, V or Cr that is probably partly because our basis is incomplete."}, "notes": ["Those differ slightly, which adds to the error of any difference between the runs, and can by itself fail a check.", "For the gap with spin–orbit coupling, each band edge is moved as the coupling moves it in r²SCAN.", "Excitons absorb light below this gap: by some tens of meV in a covalent semiconductor, by up to several tenths of an eV in an oxide, and by 1 to 4 eV where molecular ions or separate groups, such as NO₂⁻ or VO₄³⁻, hold them.", "The DFT code gives the quasiparticle levels, and our own scripts extrapolate them in plane waves and k-points and interpolate them onto a denser mesh of k-points.", "Coordinates of k are in the reciprocal axes of the conventional cell."], "caution": "Some of these results are doubtful; see the notes after them.", "structure": {"cell": {"a": 8.306, "c": 5.079}, "sites": [["Sr", "3e", 0.4282, 0, 0], ["Ga", "3f", 0.7457, 0, 0.5], ["Ta", "1a", 0, 0, 0], ["Si", "2d", "1/3", "2/3", 0.5357], ["O", "2d", "1/3", "2/3", 0.2214], ["O", "6g", 0.0949, 0.2218, 0.2311], ["O", "6g", 0.167, 0.6927, 0.6692]], "relaxed_in": "r²SCAN", "starting_structure": "a measured one from the Crystallography Open Database"}, "values": {"band_gap_eV": 6.7, "gap_type": "indirect, but nearly direct", "valence_top_at": "K", "conduction_bottom_at": "Γ", "least_direct_gap_eV": 6.75, "least_direct_gap_at": "Γ", "numerical_error_eV": 0.08, "quasiparticle_weight_at_valence_top": 0.78, "quasiparticle_weight_at_conduction_bottom": 0.84, "gap_between_the_same_states_in_r²SCAN_eV": 4.71, "gap_between_the_same_states_with_bare_exchange_eV": 14.8, "band_gap_with_spin_orbit_eV": 6.68, "least_direct_gap_with_spin_orbit_eV": 6.74}, "ground_state": {"method": "r²SCAN", "program": "dft", "energy_above_hull_meV_per_atom": 0, "band_gap_eV": 4.7, "band_gap_with_spin_orbit_eV": 4.69, "magnetic_order": "none"}, "notes_on_the_results": {"notes": ["Other k-points, in another valley or along a flat band, lie so near an edge in energy that whether the gap is direct is too close to tell. Taken at face value, the valence band is about as high at M as at K.", "In r²SCAN the valence-band top is at a point near k = (0, 0, 0.33), where G₀W₀'s band is too near its own top to tell which is higher.", "On 18 k-points, with the screening and the empty bands cut off at 100 eV, G₀W₀'s gap is an unconverged 6.37 eV. Extrapolating the mesh, from 12 and 18 points, changes that by −0.04 eV. Extrapolating the basis, by runs with harder PAW files and cutoffs of up to 260 eV on a coarser mesh, and by a remainder that is fitted to higher cutoffs in small cells, changes it by +0.37 eV. The numerical error is about ±0.08 eV, mostly from the basis.", "Spin–orbit coupling changes r²SCAN's gap by under 0.02 eV."]}, "run_times": {"this_property": ["G₀W₀@r²SCAN quasiparticle energies with their ground state, 2 runs (23 atoms, 776 bands, 100 eV screening cutoff): 12 s (2 k-points) and 54 s (12 k-points) on 4 vCPUs (AMD EPYC).", "G₀W₀@r²SCAN quasiparticle energies with their ground state (23 atoms, 18 k-points, 776 bands, 100 eV screening cutoff): 35 s on 16 vCPUs (AMD EPYC).", "G₀W₀@r²SCAN quasiparticle energies with their ground state (23 atoms, 2 k-points, 847 bands, 105 eV screening cutoff): 4.0 min on 4 vCPUs (AMD EPYC).", "G₀W₀@r²SCAN quasiparticle energies with their ground state, 2 runs (23 atoms, 2 k-points): 3.0 min (1,566 bands, 165 eV screening cutoff) and 12 min (2,995 bands, 260 eV screening cutoff) on 16 vCPUs (AMD EPYC).", "r²SCAN single point with band energies (23 atoms, 36 k-points, bands at 6 k-points): 25 s on 4 vCPUs (AMD EPYC).", "r²SCAN+SOC single point with band energies (23 atoms, 36 k-points, with a search for the band edges over many further k-points): 48 s on 16 vCPUs (AMD EPYC).", "Together these used 4.8 vCPU-hours."]}}